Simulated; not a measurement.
{"property": "how strain changes a point defect's energies", "host": "bcc W", "formula": "W", "defect": "Ir on a site of W", "symbol": "Ir_W", "method": "Plane-wave PAW DFT, in a supercell of 128 sites with 6×6×6 k-points, Methfessel–Paxton smearing of 0.2 eV and the defect's own symmetry, at 0 K and without vibrations, dispersion or spin–orbit coupling. It started on that site and was rattled and relaxed, and no other site was searched. PBEsol relaxed the atoms to 0.005 eV/Å without strain, and to 0.01 at each strain of the series. r²SCAN and RPBE each moved the atoms again, without strain. Each method has its own lattice and elastic constants, and its cutoff's middle is 390 eV in PBEsol, 570 eV in r²SCAN and 390 eV in RPBE. Each relaxed cell was searched for lower electronic states of that symmetry. A strained one starts from the unstrained structure and magnetic order, so another form may come lower under strain. Dipoles come from the stress less the perfect supercell's, averaged over the defect's own symmetry.", "known_error": "On about 4×4×4 k-points the main method (PBEsol, or RPBE in Fe, Co and Ni) missed 63 measured volumes of solutes and vacancies in elemental metals by just over 25% of their mean size on average, with every clear sign right, which narrowly fails a mark that was set beforehand. It was worst in iron and for both vacancies that were checked, whose contractions came out about twice the measured ones. No compound was checked. The series' departures from straight lines depend on the k-mesh, and are unsure.", "definitions": "Strain and stress are positive in tension. The conventional cell's a lies along x and its b in the plane of x and y, and tensors are listed as xx, yy, zz, yz, xz and xy. The elastic dipole is minus the formation energy's slope in the strain, with the atoms' chemical potentials fixed. The relaxation volume is that energy's slope in the pressure, where 1 Å³ is 6.24 meV/GPa. It's the crystal's change of volume at a fixed number of sites. An atom's listed neighbours are only its nearest, and may leave out bonds that are over about a tenth longer. Under biaxial strain the crystal is a film on the named plane with a free face, and under uniaxial stress a bar along the named direction with free sides, both by linear elasticity.", "notes": [], "host_crystal": {"space_group": "Im-3m", "a_b_c_Å": {"PBEsol": [3.154, 3.154, 3.154], "r²SCAN": [3.169, 3.169, 3.169], "RPBE": [3.197, 3.197, 3.197]}, "volume_per_atom_Å3": {"PBEsol": 15.69, "r²SCAN": 15.91, "RPBE": 16.34}, "bulk_modulus_GPa": {"PBEsol": 322, "r²SCAN": 319, "RPBE": 293}, "elastic_constants_in_PBEsol_GPa": {"C11": 549, "C12": 209, "C44": 149}}, "structure_in_PBEsol": {"point_group_within_0.04_Å": "m-3m", "in_words": "One Ir has 8 W at 2.76 Å, and lies on a site of W, which in the perfect crystal has 8 neighbours at a mean 2.73 Å.", "nearest_atoms_Å": ["Ir 0.00 0.00 0.00", "W 1.59 1.59 -1.59", "W -1.59 -1.59 1.59", "W -1.59 -1.59 -1.59", "W -1.59 1.59 -1.59", "W 1.59 1.59 1.59", "W 1.59 -1.59 -1.59", "W 1.59 -1.59 1.59", "W -1.59 1.59 1.59"]}, "Bader_charges_and_volumes_in_PBEsol": "Ir -1.18 e and 18.4 Å³", "elastic_dipole_eV": {"PBEsol": [-2.6, -2.6, -2.6, 0.0, 0.0, 0.0], "r²SCAN": [-2.7, -2.7, -2.7, 0.0, 0.0, 0.0], "RPBE": [-2.2, -2.2, -2.2, 0.0, 0.0, 0.0]}, "relaxation_volume_Å3": {"PBEsol": -1.3, "r²SCAN": -1.3, "RPBE": -1.2}, "slopes_of_the_formation_energy": {"meV_per_%_of_biaxial_strain": {"(1 1 0)": {"PBEsol": 31, "r²SCAN": 32, "RPBE": 26}}, "meV_per_%_of_strain_under_uniaxial_stress": {"[1 0 0]": {"PBEsol": 12, "r²SCAN": 13, "RPBE": 10}}}, "agreement_of_the_methods": "Each of the defect's volumes and slopes has 3 methods. Of the 3 that aren't close to zero, they agree on every sign, and their range is a median 19% of the largest size.", "series_in_PBEsol": {"hydrostatic_pressure": {"volume_change_%": [-1.5, 0.0, 1.5], "pressure_GPa": [5.0, 0.0, -4.67], "defect": {"change_in_formation_energy_meV": [-41, 0, 38], "mean_distance_from_Ir_to_its_8_nearest_W_Å": [2.747, 2.761, 2.774]}}, "biaxial_strain_on_(1 1 0)": {"strain_%": [-2.0, -1.0, 0.0, 1.0, 2.0], "stress_GPa": [-12.59, -5.97, 0.0, 5.35, 10.14], "volume_change_per_unit_strain": 1.17, "defect": {"change_in_formation_energy_meV": [-84, -37, 0, 26, 43], "mean_distance_from_Ir_to_its_8_nearest_W_Å": [2.739, 2.75, 2.761, 2.772, 2.783]}}, "uniaxial_stress_along_[1 0 0]": {"strain_%": [-1.0, 0.0, 1.0], "stress_GPa": [-4.45, 0.0, 4.21], "volume_change_per_unit_strain": 0.45, "defect": {"change_in_formation_energy_meV": [-21, 0, 3], "mean_distance_from_Ir_to_its_8_nearest_W_Å": [2.756, 2.761, 2.765]}}}, "run_times": ["PBEsol relaxation, in the DFT code (128 atoms): 78 s on 32 vCPUs (AMD EPYC 9755).", "PBEsol relaxation and search for lower states of the perfect supercell, in the DFT code (128 atoms): 66 s on 32 vCPUs (AMD EPYC).", "PBEsol relaxation and search for lower states, in the DFT code (128 atoms): 463 s on 32 vCPUs (AMD EPYC 9755).", "PBEsol relaxations and searches for lower states under strain of the perfect supercell, in the DFT code, 3 runs (128 atoms): 230 to 774 s each on 32 vCPUs (AMD EPYC).", "PBEsol relaxations and searches for lower states under strain, in the DFT code, 3 runs (128 atoms): 1,315 to 1,927 s each on 32 vCPUs (AMD EPYC, AMD EPYC 9755, Intel Xeon).", "r²SCAN relaxation and search for lower states of the perfect supercell, in the DFT code (128 atoms): 233 s on 32 vCPUs (AMD EPYC).", "r²SCAN relaxation and search for lower states, in the DFT code (128 atoms): 1,352 s on 32 vCPUs (AMD EPYC 9755).", "RPBE relaxation and search for lower states of the perfect supercell, in the DFT code (128 atoms): 68 s on 32 vCPUs (AMD EPYC).", "RPBE relaxation and search for lower states, in the DFT code (128 atoms): 309 s on 32 vCPUs (AMD EPYC)."]}